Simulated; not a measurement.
{"series": "XPS lines: interstitial H in a stack of SiO₂ on 4H-SiC(1-100), by its depth at interface 1, 4H-SiC(1-100) under SiO₂", "what_changes": "its depth. The atom with the hole differs too, as each member says", "about": "These values are gathered from the members' own records, and the series may have further members that aren't given here. A pair of members is compared in the methods that have both. The methods disagree on it if two put it in opposite orders, each by more than any stated margin, and it's otherwise too close to tell if one is within that margin. Signs are counted likewise. A percentage is null where the mean size is within the margin. Agreement between methods doesn't show that they're right.", "quantities": [{"quantity": "the change that the defect makes in an atom's C 1s binding energy, in eV, with the defect in charge −1", "methods_and_checks": ["XPS binding energies by ΔSCF in VASP 6.6.1, with plane waves to 420 eV and PAW potentials, in the screened hybrid HSE06, the meta-GGA r²SCAN and the GGA PBEsol, each self-consistent. A binding energy is the total energy with one core electron taken from one atom, less the ground state's, with the atoms held. The valence electrons relax about the hole. The hole is spherical and has no spin, and the other core electrons are frozen, so there are no multiplets, spin–orbit splittings, satellites or widths. The structures were relaxed beforehand in our DFT code's HSE06. The runs have the one k-point (¼, ¼, ¼). The electron leaves the cell, and the hole's periodic images are removed by this study's own solution of Komsa and Pasquarello's model, with the layers' calculated optical permittivities. That leaves a lone hole at its nearest interface, with the thick layer on each side going on for ever, and with any layer of under 8.5 Å between them as it is. No layer has free carriers. The defect has the lowest form that a search found near its site, from starts that were built by rule or proposed by learned potentials. It's named as it was built, and its bonds show what it became. Only a few of the added and near atoms have a hole. Most near ones were picked for a bond to an added atom or for the largest change of their potential in our DFT code, so they aren't typical. Each charge has the spin that a search for lower electronic states found in our DFT code, and keeps it with the hole. Of the charges that stayed at the defect, those given are up to three that HSE06 has lowest as the Fermi level crosses the gap of 4H-SiC, with the one at its top, and the neutral one of a bare O vacancy. None under −4 was tried, and those over +4 only for some impurities and added protons. The defect's own images are removed by that model too, with static permittivities, and its cell is lined up with the clean stack at the far atoms. Each binding energy is calculated as a difference from the same line in a gas, and put on an absolute scale by the measured C 1s at 290.91 eV in CH₄ (as given in Huang, J. Chem. Theory Comput., 20, 7990, 2024). A shift uses no measured value. The valence edge of 4H-SiC is its bulk's, at the layer's middle in the clean stack, in each functional's own bands, and a crystal's includes spin–orbit coupling. Its distance from this cell's last filled level is our DFT code's, with r²SCAN's for PBEsol. A measurement from the Fermi level is higher by that level's height over the edge. Against measurements, this study's HSE06 values (r²SCAN's at metals) were off on average by 0.32 eV (28.4%) in 55 shifts of atoms at interfaces or defects (with the right sign in 50 of the 51 of 0.3 eV or more), 0.33 eV (12.1%) in 16 shifts between layers (with the right sign in 16 of the 16 of 0.3 eV or more) and 0.42 eV (42% of a typical shift of 1 eV) in 38 lines counted from another element's or from a metal's Fermi level. Our marks are 25% with nine right signs in ten for each of the first two groups, and 0.5 eV for the third. By those, the first misses. Without GeO₂'s values, whose miss led us to change Ge's PAW file, the first group was 0.29 eV (26.6%) off, and the first misses. 49 more measured values have no calculated one. A measured peak's assignment to a bonding is itself often inferred, and some were measured on another shell, as Ga's and Ge's 3d. As a test of the frozen core, HSE06's shifts between gas molecules were set against all-electron ΔSCF in PySCF: C 1s was, on average over 6 shifts, 0.09 eV (2%) off, mostly too large. Each value is one atom's, in one small model, and atoms of one bonding differ by a few tenths of an eV in a glass. The core is frozen but for the hole."], "members": [{"member": "interstitial H, 5.5 Å into the 4H-SiC from interface 1: C108, 2.3 Å from the defect's centre, with bonds to four Si", "HSE06": -0.75, "r²SCAN": -0.74, "PBEsol": -0.68}, {"member": "interstitial H, 1.7 Å into the 4H-SiC from interface 1: C123, 2.1 Å from the defect's centre, with bonds to four Si", "HSE06": -0.65, "r²SCAN": -0.65, "PBEsol": -0.6}, {"member": "interstitial H, 1.7 Å into the 4H-SiC from interface 1: C155, bonded to the added H, with bonds to three Si and one H", "HSE06": -2.41, "r²SCAN": -2.39, "PBEsol": -2.31}, {"member": "interstitial H, 0.6 Å into the amorphous SiO₂ from interface 1: C150, 1.9 Å from the defect's centre, with bonds to three Si", "note": "With the defect in charge −1, the H is no atom or hydride, but still a proton on an anion, and each electron beyond charge +1 lies on the stack's own atoms beside it; some of its carriers may lie in one of the stack's own traps, and not on the defect.", "HSE06": -3.55, "r²SCAN": -3.52, "PBEsol": -3.32}, {"member": "interstitial H, 1.2 Å into the amorphous SiO₂ from interface 1: C144, 2.9 Å from the defect's centre, with bonds to four Si", "note": "With the defect in charge −1, the H is no atom or hydride, but still a proton on an anion, and each electron beyond charge +1 lies on the stack's own atoms beside it; some of its carriers may lie in one of the stack's own traps, and not on the defect; O225 lies 1.4 Å from its own site in the clean stack."}, {"member": "interstitial H, 1.2 Å into the amorphous SiO₂ from interface 1: C155, 1.7 Å from the defect's centre, with bonds to three Si", "note": "With the defect in charge −1, the H is no atom or hydride, but still a proton on an anion, and each electron beyond charge +1 lies on the stack's own atoms beside it; some of its carriers may lie in one of the stack's own traps, and not on the defect."}]}, {"quantity": "the change that the defect makes in an atom's Si 2p binding energy, in eV, with the defect in charge −1", "methods_and_checks": ["XPS binding energies by ΔSCF in VASP 6.6.1, with plane waves to 420 eV and PAW potentials, in the screened hybrid HSE06, the meta-GGA r²SCAN and the GGA PBEsol, each self-consistent. A binding energy is the total energy with one core electron taken from one atom, less the ground state's, with the atoms held. The valence electrons relax about the hole. The hole is spherical and has no spin, and the other core electrons are frozen, so there are no multiplets, spin–orbit splittings, satellites or widths. The structures were relaxed beforehand in our DFT code's HSE06. The runs have the one k-point (¼, ¼, ¼). The electron leaves the cell, and the hole's periodic images are removed by this study's own solution of Komsa and Pasquarello's model, with the layers' calculated optical permittivities. That leaves a lone hole at its nearest interface, with the thick layer on each side going on for ever, and with any layer of under 8.5 Å between them as it is. No layer has free carriers. The defect has the lowest form that a search found near its site, from starts that were built by rule or proposed by learned potentials. It's named as it was built, and its bonds show what it became. Only a few of the added and near atoms have a hole. Most near ones were picked for a bond to an added atom or for the largest change of their potential in our DFT code, so they aren't typical. Each charge has the spin that a search for lower electronic states found in our DFT code, and keeps it with the hole. Of the charges that stayed at the defect, those given are up to three that HSE06 has lowest as the Fermi level crosses the gap of 4H-SiC, with the one at its top, and the neutral one of a bare O vacancy. None under −4 was tried, and those over +4 only for some impurities and added protons. The defect's own images are removed by that model too, with static permittivities, and its cell is lined up with the clean stack at the far atoms. Each binding energy is calculated as a difference from the same line in a gas, and put on an absolute scale by the measured Si 2p at 107.3 eV in SiH₄ (as given in Ozaki, arXiv:1607.05544, 2016). A shift uses no measured value. The valence edge of 4H-SiC is its bulk's, at the layer's middle in the clean stack, in each functional's own bands, and a crystal's includes spin–orbit coupling. Its distance from this cell's last filled level is our DFT code's, with r²SCAN's for PBEsol. A measurement from the Fermi level is higher by that level's height over the edge. Against measurements, this study's HSE06 values (r²SCAN's at metals) were off on average by 0.32 eV (28.4%) in 55 shifts of atoms at interfaces or defects (with the right sign in 50 of the 51 of 0.3 eV or more), 0.33 eV (12.1%) in 16 shifts between layers (with the right sign in 16 of the 16 of 0.3 eV or more) and 0.42 eV (42% of a typical shift of 1 eV) in 38 lines counted from another element's or from a metal's Fermi level. Our marks are 25% with nine right signs in ten for each of the first two groups, and 0.5 eV for the third. By those, the first misses. Without GeO₂'s values, whose miss led us to change Ge's PAW file, the first group was 0.29 eV (26.6%) off, and the first misses. 49 more measured values have no calculated one. A measured peak's assignment to a bonding is itself often inferred, and some were measured on another shell, as Ga's and Ge's 3d. Of the shifts in the first two groups, Si's 36 were 0.20 eV (10.8%) off. As a test of the frozen core, HSE06's shifts between gas molecules were set against all-electron ΔSCF in PySCF: Si 2p was, on average over 5 shifts, 0.26 eV (12%) too large. Each value is one atom's, in one small model, and atoms of one bonding differ by a few tenths of an eV in a glass. The core is frozen but for the hole."], "members": [{"member": "interstitial H, 5.5 Å into the 4H-SiC from interface 1: Si100, bonded to the added H, with bonds to four C and one H", "HSE06": -0.63, "r²SCAN": -0.63, "PBEsol": -0.6}, {"member": "interstitial H, 5.5 Å into the 4H-SiC from interface 1: Si131, 3.7 Å from the defect's centre, with bonds to four C", "HSE06": -0.48, "r²SCAN": -0.47, "PBEsol": -0.45}, {"member": "interstitial H, 1.7 Å into the 4H-SiC from interface 1: Si137, 2.1 Å from the defect's centre, with bonds to four C", "HSE06": -0.56, "r²SCAN": -0.53, "PBEsol": -0.51}], "agreement": {"margin": 0.1, "all methods": {"on_each_member's_sign": {"agree": 3, "disagree": 0}, "on_each_pair's_order": {"agree": 1, "disagree": 0, "too_close_to_tell": 2}}, "r²SCAN against HSE06": {"on_each_member's_sign": {"agree": 3, "disagree": 0}, "on_each_pair's_order": {"agree": 1, "disagree": 0, "too_close_to_tell": 2}, "mean_difference": 0.0133, "mean_absolute_difference_as_percent_of_the_mean_size": 2.4, "mean_absolute_difference_in_changes_between_members_as_percent_of_their_mean_size": 20.0}, "PBEsol against HSE06": {"on_each_member's_sign": {"agree": 3, "disagree": 0}, "on_each_pair's_order": {"agree": 1, "disagree": 0, "too_close_to_tell": 2}, "mean_difference": 0.0367, "mean_absolute_difference_as_percent_of_the_mean_size": 6.6, "mean_absolute_difference_in_changes_between_members_as_percent_of_their_mean_size": 13.3}}}, {"quantity": "the change that the defect makes in an atom's C 1s binding energy, in eV, with the defect in charge +1", "methods_and_checks": ["XPS binding energies by ΔSCF in VASP 6.6.1, with plane waves to 420 eV and PAW potentials, in the screened hybrid HSE06, the meta-GGA r²SCAN and the GGA PBEsol, each self-consistent. A binding energy is the total energy with one core electron taken from one atom, less the ground state's, with the atoms held. The valence electrons relax about the hole. The hole is spherical and has no spin, and the other core electrons are frozen, so there are no multiplets, spin–orbit splittings, satellites or widths. The structures were relaxed beforehand in our DFT code's HSE06. The runs have the one k-point (¼, ¼, ¼). The electron leaves the cell, and the hole's periodic images are removed by this study's own solution of Komsa and Pasquarello's model, with the layers' calculated optical permittivities. That leaves a lone hole at its nearest interface, with the thick layer on each side going on for ever, and with any layer of under 8.5 Å between them as it is. No layer has free carriers. The defect has the lowest form that a search found near its site, from starts that were built by rule or proposed by learned potentials. It's named as it was built, and its bonds show what it became. Only a few of the added and near atoms have a hole. Most near ones were picked for a bond to an added atom or for the largest change of their potential in our DFT code, so they aren't typical. Each charge has the spin that a search for lower electronic states found in our DFT code, and keeps it with the hole. Of the charges that stayed at the defect, those given are up to three that HSE06 has lowest as the Fermi level crosses the gap of 4H-SiC, with the one at its top, and the neutral one of a bare O vacancy. None under −4 was tried, and those over +4 only for some impurities and added protons. The defect's own images are removed by that model too, with static permittivities, and its cell is lined up with the clean stack at the far atoms. Each binding energy is calculated as a difference from the same line in a gas, and put on an absolute scale by the measured C 1s at 290.91 eV in CH₄ (as given in Huang, J. Chem. Theory Comput., 20, 7990, 2024). A shift uses no measured value. The valence edge of 4H-SiC is its bulk's, at the layer's middle in the clean stack, in each functional's own bands, and a crystal's includes spin–orbit coupling. Its distance from this cell's last filled level is our DFT code's, with r²SCAN's for PBEsol. A measurement from the Fermi level is higher by that level's height over the edge. Against measurements, this study's HSE06 values (r²SCAN's at metals) were off on average by 0.32 eV (28.4%) in 55 shifts of atoms at interfaces or defects (with the right sign in 50 of the 51 of 0.3 eV or more), 0.33 eV (12.1%) in 16 shifts between layers (with the right sign in 16 of the 16 of 0.3 eV or more) and 0.42 eV (42% of a typical shift of 1 eV) in 38 lines counted from another element's or from a metal's Fermi level. Our marks are 25% with nine right signs in ten for each of the first two groups, and 0.5 eV for the third. By those, the first misses. Without GeO₂'s values, whose miss led us to change Ge's PAW file, the first group was 0.29 eV (26.6%) off, and the first misses. 49 more measured values have no calculated one. A measured peak's assignment to a bonding is itself often inferred, and some were measured on another shell, as Ga's and Ge's 3d. As a test of the frozen core, HSE06's shifts between gas molecules were set against all-electron ΔSCF in PySCF: C 1s was, on average over 6 shifts, 0.09 eV (2%) off, mostly too large. Each value is one atom's, in one small model, and atoms of one bonding differ by a few tenths of an eV in a glass. The core is frozen but for the hole."], "members": [{"member": "interstitial H, 2.9 Å into the 4H-SiC from interface 1: C108, bonded to the added H, with bonds to three Si and one H", "HSE06": 0.89, "r²SCAN": 0.89, "PBEsol": 0.77}, {"member": "interstitial H, 2.1 Å into the 4H-SiC from interface 1: C123, bonded to the added H, with bonds to three Si and one H", "HSE06": 1.14, "r²SCAN": 1.13, "PBEsol": 0.96}, {"member": "interstitial H, 2.1 Å into the 4H-SiC from interface 1: C155, 2.5 Å from the defect's centre, with bonds to three Si and one O", "HSE06": 1.08, "r²SCAN": 1.05, "PBEsol": 0.99}, {"member": "interstitial H, 0.5 Å into the amorphous SiO₂ from interface 1: C150, 2.2 Å from the defect's centre, with bonds to three Si and one O", "HSE06": 1.23, "r²SCAN": 1.17, "PBEsol": 1.08}, {"member": "interstitial H, 1.3 Å into the amorphous SiO₂ from interface 1: C155, 2.1 Å from the defect's centre, with bonds to three Si and one O", "HSE06": 1.23, "r²SCAN": 1.17, "PBEsol": 1.09}, {"member": "interstitial H, 1.3 Å into the amorphous SiO₂ from interface 1: C144, 4.8 Å from the defect's centre, with bonds to four Si"}]}, {"quantity": "the change that the defect makes in an atom's O 1s binding energy, in eV, with the defect in charge 0", "methods_and_checks": ["XPS binding energies by ΔSCF in VASP 6.6.1, with plane waves to 420 eV and PAW potentials, in the screened hybrid HSE06, the meta-GGA r²SCAN and the GGA PBEsol, each self-consistent. A binding energy is the total energy with one core electron taken from one atom, less the ground state's, with the atoms held. The valence electrons relax about the hole. The hole is spherical and has no spin, and the other core electrons are frozen, so there are no multiplets, spin–orbit splittings, satellites or widths. The structures were relaxed beforehand in our DFT code's HSE06. The runs have the one k-point (¼, ¼, ¼). The electron leaves the cell, and the hole's periodic images are removed by this study's own solution of Komsa and Pasquarello's model, with the layers' calculated optical permittivities. That leaves a lone hole at its nearest interface, with the thick layer on each side going on for ever, and with any layer of under 8.5 Å between them as it is. No layer has free carriers. The defect has the lowest form that a search found near its site, from starts that were built by rule or proposed by learned potentials. It's named as it was built, and its bonds show what it became. Only a few of the added and near atoms have a hole. Most near ones were picked for a bond to an added atom or for the largest change of their potential in our DFT code, so they aren't typical. Each charge has the spin that a search for lower electronic states found in our DFT code, and keeps it with the hole. Of the charges that stayed at the defect, those given are up to three that HSE06 has lowest as the Fermi level crosses the gap of 4H-SiC, with the one at its top, and the neutral one of a bare O vacancy. None under −4 was tried, and those over +4 only for some impurities and added protons. The defect's own images are removed by that model too, with static permittivities, and its cell is lined up with the clean stack at the far atoms. Each binding energy is calculated as a difference from the same line in a gas, and put on an absolute scale by the measured O 1s at 539.9 eV in H₂O (as given in Huang, J. Chem. Theory Comput., 20, 7990, 2024). A shift uses no measured value. The valence edge of 4H-SiC is its bulk's, at the layer's middle in the clean stack, in each functional's own bands, and a crystal's includes spin–orbit coupling. Its distance from this cell's last filled level is our DFT code's, with r²SCAN's for PBEsol. A measurement from the Fermi level is higher by that level's height over the edge. Against measurements, this study's HSE06 values (r²SCAN's at metals) were off on average by 0.32 eV (28.4%) in 55 shifts of atoms at interfaces or defects (with the right sign in 50 of the 51 of 0.3 eV or more), 0.33 eV (12.1%) in 16 shifts between layers (with the right sign in 16 of the 16 of 0.3 eV or more) and 0.42 eV (42% of a typical shift of 1 eV) in 38 lines counted from another element's or from a metal's Fermi level. Our marks are 25% with nine right signs in ten for each of the first two groups, and 0.5 eV for the third. By those, the first misses. Without GeO₂'s values, whose miss led us to change Ge's PAW file, the first group was 0.29 eV (26.6%) off, and the first misses. 49 more measured values have no calculated one. A measured peak's assignment to a bonding is itself often inferred, and some were measured on another shell, as Ga's and Ge's 3d. Of the shifts in the first two groups, O's 12 were 0.50 eV (32.1%) off. As a test of the frozen core, HSE06's shifts between gas molecules were set against all-electron ΔSCF in PySCF: O 1s was, on average over 15 shifts, 0.02 eV (1%) off. Each value is one atom's, in one small model, and atoms of one bonding differ by a few tenths of an eV in a glass. The core is frozen but for the hole."], "members": [{"member": "interstitial H, 0.1 Å into the 4H-SiC from interface 1: O215, 3.4 Å from the defect's centre, with bonds to two Si", "HSE06": -0.02, "r²SCAN": -0.01, "PBEsol": -0.01}, {"member": "interstitial H, 0.1 Å into the 4H-SiC from interface 1: O225, 3.1 Å from the defect's centre, with bonds to one C and one Si", "HSE06": 0.09, "r²SCAN": 0.1, "PBEsol": 0.1}, {"member": "interstitial H, 1.8 Å into the amorphous SiO₂ from interface 1: O200, bonded to the added H, with bonds to one H and one Si", "note": "With the defect in charge 0, the H is no atom or hydride, but still a proton on an anion, and each electron beyond charge +1 lies on the stack's own atoms beside it; some of its carriers may lie in one of the stack's own traps, and not on the defect.", "PBEsol": 0.05}]}, {"quantity": "the change that the defect makes in an atom's O 1s binding energy, in eV, with the defect in charge +1", "methods_and_checks": ["XPS binding energies by ΔSCF in VASP 6.6.1, with plane waves to 420 eV and PAW potentials, in the screened hybrid HSE06, the meta-GGA r²SCAN and the GGA PBEsol, each self-consistent. A binding energy is the total energy with one core electron taken from one atom, less the ground state's, with the atoms held. The valence electrons relax about the hole. The hole is spherical and has no spin, and the other core electrons are frozen, so there are no multiplets, spin–orbit splittings, satellites or widths. The structures were relaxed beforehand in our DFT code's HSE06. The runs have the one k-point (¼, ¼, ¼). The electron leaves the cell, and the hole's periodic images are removed by this study's own solution of Komsa and Pasquarello's model, with the layers' calculated optical permittivities. That leaves a lone hole at its nearest interface, with the thick layer on each side going on for ever, and with any layer of under 8.5 Å between them as it is. No layer has free carriers. The defect has the lowest form that a search found near its site, from starts that were built by rule or proposed by learned potentials. It's named as it was built, and its bonds show what it became. Only a few of the added and near atoms have a hole. Most near ones were picked for a bond to an added atom or for the largest change of their potential in our DFT code, so they aren't typical. Each charge has the spin that a search for lower electronic states found in our DFT code, and keeps it with the hole. Of the charges that stayed at the defect, those given are up to three that HSE06 has lowest as the Fermi level crosses the gap of 4H-SiC, with the one at its top, and the neutral one of a bare O vacancy. None under −4 was tried, and those over +4 only for some impurities and added protons. The defect's own images are removed by that model too, with static permittivities, and its cell is lined up with the clean stack at the far atoms. Each binding energy is calculated as a difference from the same line in a gas, and put on an absolute scale by the measured O 1s at 539.9 eV in H₂O (as given in Huang, J. Chem. Theory Comput., 20, 7990, 2024). A shift uses no measured value. The valence edge of 4H-SiC is its bulk's, at the layer's middle in the clean stack, in each functional's own bands, and a crystal's includes spin–orbit coupling. Its distance from this cell's last filled level is our DFT code's, with r²SCAN's for PBEsol. A measurement from the Fermi level is higher by that level's height over the edge. Against measurements, this study's HSE06 values (r²SCAN's at metals) were off on average by 0.32 eV (28.4%) in 55 shifts of atoms at interfaces or defects (with the right sign in 50 of the 51 of 0.3 eV or more), 0.33 eV (12.1%) in 16 shifts between layers (with the right sign in 16 of the 16 of 0.3 eV or more) and 0.42 eV (42% of a typical shift of 1 eV) in 38 lines counted from another element's or from a metal's Fermi level. Our marks are 25% with nine right signs in ten for each of the first two groups, and 0.5 eV for the third. By those, the first misses. Without GeO₂'s values, whose miss led us to change Ge's PAW file, the first group was 0.29 eV (26.6%) off, and the first misses. 49 more measured values have no calculated one. A measured peak's assignment to a bonding is itself often inferred, and some were measured on another shell, as Ga's and Ge's 3d. Of the shifts in the first two groups, O's 12 were 0.50 eV (32.1%) off. As a test of the frozen core, HSE06's shifts between gas molecules were set against all-electron ΔSCF in PySCF: O 1s was, on average over 15 shifts, 0.02 eV (1%) off. Each value is one atom's, in one small model, and atoms of one bonding differ by a few tenths of an eV in a glass. The core is frozen but for the hole."], "members": [{"member": "interstitial H, 0.5 Å into the amorphous SiO₂ from interface 1: O210, bonded to the added H, with bonds to one C, one H and one Si", "HSE06": 3.0, "r²SCAN": 2.96, "PBEsol": 2.78}, {"member": "interstitial H, 1.3 Å into the amorphous SiO₂ from interface 1: O200, bonded to the added H, with bonds to one C, one H and one Si", "HSE06": 3.32, "r²SCAN": 3.26, "PBEsol": 3.07}, {"member": "interstitial H, 1.3 Å into the amorphous SiO₂ from interface 1: O215, bonded to the added H, with bonds to two Si and one H"}, {"member": "interstitial H, 1.3 Å into the amorphous SiO₂ from interface 1: O225, 6.2 Å from the defect's centre, with bonds to one C and one Si", "r²SCAN": 0.3}]}, {"quantity": "the change that the defect makes in an atom's O 1s binding energy, in eV, with the defect in charge −1", "methods_and_checks": ["XPS binding energies by ΔSCF in VASP 6.6.1, with plane waves to 420 eV and PAW potentials, in the screened hybrid HSE06, the meta-GGA r²SCAN and the GGA PBEsol, each self-consistent. A binding energy is the total energy with one core electron taken from one atom, less the ground state's, with the atoms held. The valence electrons relax about the hole. The hole is spherical and has no spin, and the other core electrons are frozen, so there are no multiplets, spin–orbit splittings, satellites or widths. The structures were relaxed beforehand in our DFT code's HSE06. The runs have the one k-point (¼, ¼, ¼). The electron leaves the cell, and the hole's periodic images are removed by this study's own solution of Komsa and Pasquarello's model, with the layers' calculated optical permittivities. That leaves a lone hole at its nearest interface, with the thick layer on each side going on for ever, and with any layer of under 8.5 Å between them as it is. No layer has free carriers. The defect has the lowest form that a search found near its site, from starts that were built by rule or proposed by learned potentials. It's named as it was built, and its bonds show what it became. Only a few of the added and near atoms have a hole. Most near ones were picked for a bond to an added atom or for the largest change of their potential in our DFT code, so they aren't typical. Each charge has the spin that a search for lower electronic states found in our DFT code, and keeps it with the hole. Of the charges that stayed at the defect, those given are up to three that HSE06 has lowest as the Fermi level crosses the gap of 4H-SiC, with the one at its top, and the neutral one of a bare O vacancy. None under −4 was tried, and those over +4 only for some impurities and added protons. The defect's own images are removed by that model too, with static permittivities, and its cell is lined up with the clean stack at the far atoms. Each binding energy is calculated as a difference from the same line in a gas, and put on an absolute scale by the measured O 1s at 539.9 eV in H₂O (as given in Huang, J. Chem. Theory Comput., 20, 7990, 2024). A shift uses no measured value. The valence edge of 4H-SiC is its bulk's, at the layer's middle in the clean stack, in each functional's own bands, and a crystal's includes spin–orbit coupling. Its distance from this cell's last filled level is our DFT code's, with r²SCAN's for PBEsol. A measurement from the Fermi level is higher by that level's height over the edge. Against measurements, this study's HSE06 values (r²SCAN's at metals) were off on average by 0.32 eV (28.4%) in 55 shifts of atoms at interfaces or defects (with the right sign in 50 of the 51 of 0.3 eV or more), 0.33 eV (12.1%) in 16 shifts between layers (with the right sign in 16 of the 16 of 0.3 eV or more) and 0.42 eV (42% of a typical shift of 1 eV) in 38 lines counted from another element's or from a metal's Fermi level. Our marks are 25% with nine right signs in ten for each of the first two groups, and 0.5 eV for the third. By those, the first misses. Without GeO₂'s values, whose miss led us to change Ge's PAW file, the first group was 0.29 eV (26.6%) off, and the first misses. 49 more measured values have no calculated one. A measured peak's assignment to a bonding is itself often inferred, and some were measured on another shell, as Ga's and Ge's 3d. Of the shifts in the first two groups, O's 12 were 0.50 eV (32.1%) off. As a test of the frozen core, HSE06's shifts between gas molecules were set against all-electron ΔSCF in PySCF: O 1s was, on average over 15 shifts, 0.02 eV (1%) off. Each value is one atom's, in one small model, and atoms of one bonding differ by a few tenths of an eV in a glass. The core is frozen but for the hole."], "members": [{"member": "interstitial H, 0.6 Å into the amorphous SiO₂ from interface 1: O210, bonded to the added H, with bonds to one H and one Si", "note": "With the defect in charge −1, the H is no atom or hydride, but still a proton on an anion, and each electron beyond charge +1 lies on the stack's own atoms beside it; some of its carriers may lie in one of the stack's own traps, and not on the defect.", "HSE06": -1.18, "r²SCAN": -1.13, "PBEsol": -1.17}, {"member": "interstitial H, 1.2 Å into the amorphous SiO₂ from interface 1: O215, 3.1 Å from the defect's centre, with bonds to two Si", "note": "With the defect in charge −1, the H is no atom or hydride, but still a proton on an anion, and each electron beyond charge +1 lies on the stack's own atoms beside it; some of its carriers may lie in one of the stack's own traps, and not on the defect; O225 lies 1.4 Å from its own site in the clean stack."}, {"member": "interstitial H, 1.2 Å into the amorphous SiO₂ from interface 1: O225, 3.0 Å from the defect's centre, with bonds to two Si", "note": "With the defect in charge −1, the H is no atom or hydride, but still a proton on an anion, and each electron beyond charge +1 lies on the stack's own atoms beside it; some of its carriers may lie in one of the stack's own traps, and not on the defect; O225 lies 1.4 Å from its own site in the clean stack."}, {"member": "interstitial H, 1.2 Å into the amorphous SiO₂ from interface 1: O200, bonded to the added H, with bonds to one H and one Si", "note": "With the defect in charge −1, the H is no atom or hydride, but still a proton on an anion, and each electron beyond charge +1 lies on the stack's own atoms beside it; some of its carriers may lie in one of the stack's own traps, and not on the defect."}]}]}